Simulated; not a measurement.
{"formula": "Sc4SeS5", "space_group": "C2/m", "property": "Seebeck coefficient against doping and temperature", "of": {"carriers": "holes"}, "method": {"name": "Boltzmann equation at a constant relaxation time, on r²SCAN's bands with spin–orbit coupling", "program": "The DFT code and BoltzTraP2 26.3.1", "known_error": "In our tests on 18 doped crystals with gaps under 1 eV in r²SCAN, it missed 76 measured coefficients by 24 μV/K in the median, and nine in ten by under 100."}, "notes": ["BoltzTraP2 interpolated the bands from 276 k-points that symmetry leaves distinct, and misses further points near the edges by about 1 meV.", "The undoped values hang on the gap, and the coefficient above all on the assumption that electrons and holes have the same relaxation time. At 300 K they hold only for a perfect crystal, since a real one's defects can outnumber so few carriers.", "Each mass is that of one parabolic band with as many holes and the same conductivity or Seebeck coefficient. Those are of the holes alone, and count the undoped crystal's own among them.", "The values without an axis are for grains of all orientations side by side. In so low a symmetry the axes are the conductivity's principal ones, which are found anew at each doping and temperature.", "While one sign of carrier conducts, the coefficient depends on how the relaxation time changes with energy, and not on its length. The second set of values has scattering in proportion to the density of states, which in doped crystals missed measurements by more, nearly always falling short, and sometimes had the wrong sign.", "The highest power factor is sought among the dopings of 10¹⁷ to 10²¹ per cm³ that give the coefficient the carriers' own sign, and leave the Fermi level within 0.5 eV of the gap.", "Doping only moves the Fermi level in the static crystal's bands, which is crude at 10²¹ per cm³. Phonon drag and polarons are left out, and whether the crystal can be so doped or so heated isn't calculated."], "caution": "Some of these results are doubtful; see the notes after them.", "structure": {"cell": {"a": 16.132, "b": 3.732, "c": 7.65, "beta": 105.49}, "sites": [["Sc", "4i", 0.1809, 0, 0.1175], ["Sc", "4i", 0.495, 0, 0.7297], ["Se", "2a", 0, 0, 0], ["S", "2c", 0, 0, 0.5], ["S", "4i", 0.3386, 0, 0.1343], ["S", "4i", 0.3379, 0, 0.674]], "relaxed_in": "r²SCAN", "starting_structure": "a calculated one from the Alexandria database"}, "values": {"net_doping_per_cm3": [1e+18, 1e+19, 1e+20, 1e+21], "seebeck_coefficient_microvolt_per_K": {"300 K": [534, 342, 176, 58], "600 K": [-86, 364, 269, 111], "900 K": [-136, -48, 281, 154]}, "seebeck_coefficient_with_scattering_by_density_of_states_microvolt_per_K": {"300 K": [418, 229, 86, 22], "600 K": [-301, 166, 173, 47], "900 K": [-282, -262, 90, 81]}, "seebeck_coefficient_by_axis_microvolt_per_K": {"best conducting": {"300 K": [526, 334, 171, 52], "600 K": [-147, 392, 259, 89], "900 K": [-181, -102, 277, 188]}, "second": {"300 K": [544, 353, 192, 75], "600 K": [-196, 339, 298, 140], "900 K": [-199, -118, 297, 118]}, "third": {"300 K": [540, 345, 165, 36], "600 K": [494, 342, 246, 100], "900 K": [445, 392, 255, 155]}}, "conductivity_over_relaxation_time_1e18_per_ohm_m_s": {"300 K": [0.03, 0.29, 2.7, 19], "600 K": [0.15, 0.26, 2.2, 17], "900 K": [1.0, 0.92, 1.9, 15]}, "conductivity_over_relaxation_time_by_axis_1e18_per_ohm_m_s": {"best conducting": {"300 K": [0.045, 0.44, 3.9, 28], "600 K": [0.2, 0.35, 3.1, 23], "900 K": [1.5, 1.3, 2.5, 19]}, "second": {"300 K": [0.024, 0.23, 2.2, 21], "600 K": [0.19, 0.26, 2.1, 20], "900 K": [1.4, 1.2, 2.2, 18]}, "third": {"300 K": [0.02, 0.2, 1.9, 8.9], "600 K": [0.057, 0.16, 1.3, 8.3], "900 K": [0.26, 0.34, 1.1, 7.7]}}, "undoped_seebeck_coefficient_microvolt_per_K": {"300 K": -295, "600 K": -185, "900 K": -145}, "undoped_seebeck_coefficient_with_scattering_by_density_of_states_microvolt_per_K": {"300 K": -354, "600 K": -347, "900 K": -283}, "undoped_seebeck_coefficient_by_axis_microvolt_per_K": {"best conducting": {"300 K": -351, "600 K": -274, "900 K": -188}, "second": {"300 K": -511, "600 K": -246, "900 K": -206}, "third": {"300 K": 826, "600 K": 545, "900 K": 450}}, "undoped_conductivity_over_relaxation_time_1e18_per_ohm_m_s": {"300 K": 0.0011, "600 K": 0.16, "900 K": 1.0}, "undoped_conductivity_over_relaxation_time_by_axis_1e18_per_ohm_m_s": {"best conducting": {"300 K": 0.0016, "600 K": 0.22, "900 K": 1.5}, "second": {"300 K": 0.0015, "600 K": 0.22, "900 K": 1.4}, "third": {"300 K": 0.00036, "600 K": 0.046, "900 K": 0.25}}, "undoped_carriers_of_each_sign_per_cm3": {"300 K": 1.2e+16, "600 K": 2e+18, "900 K": 1.4e+19}, "fermi_level_below_the_valence_band_top_eV": {"300 K": [-0.09, -0.02, 0.05, 0.19], "600 K": [-0.2, -0.13, 0.0, 0.17], "900 K": [-0.24, -0.21, -0.08, 0.13]}, "conductivity_mass_in_electron_masses": {"300 K": [0.95, 0.97, 1.1, 1.5], "600 K": [1.2, 1.2, 1.3, 1.7], "900 K": [1.5, 1.5, 1.6, 1.9]}, "seebeck_mass_in_electron_masses": {"300 K": [1.4, 1.4, 1.7, 2.0], "600 K": [1.8, 1.8, 1.9, 2.0], "900 K": [2.0, 2.0, 2.0, 2.1]}, "highest_power_factor_over_relaxation_time_1e10_W_per_m_K2_s": {"300 K": 9.4, "600 K": 23, "900 K": 36}, "doping_at_that_power_factor_per_cm3": {"300 K": 3e+20, "600 K": 5e+20, "900 K": 1e+21}, "seebeck_coefficient_at_that_power_factor_microvolt_per_K": {"300 K": 119, "600 K": 153, "900 K": 156}, "gap_of_these_bands_eV": 0.41}, "ground_state": {"method": "r²SCAN", "program": "dft", "energy_above_hull_meV_per_atom": 95, "magnetic_order": "none"}, "notes_on_the_results": {"notes": ["The undoped crystal's own electrons and holes change the coefficient by 10 μV/K or more up to 10¹⁹ per cm³ at 600 K and up to 10²⁰ at 900 K, and the second set's often at heavier doping and lower temperature too. Those values, of which some even have their sign reversed, hang on the gap, and on giving electrons and holes the same relaxation time. r²SCAN usually makes a gap too narrow. HSE06 gives these bands a gap of 0.95 eV.", "The bands have a gap of 0.41 eV, against a gap of 0.44 eV without spin–orbit coupling.", "Within 0.3 eV of their top, the valence bands have maxima at Γ (one valley), at the zone-boundary point k = (1, 0, −0.5) (one valley, 0.03 eV lower), at Γ (one valley, 0.08 eV lower) and at Γ (one valley, 0.28 eV lower). Here k is in the reciprocal axes of the conventional cell. Valleys with a barrier of under 15 meV between them count as one.", "The remaining notes are on the crystal's structure and ground state.", "In r²SCAN, a gap as narrow as this crystal's is often half the real one, or less."]}, "run_times": {"this_property": ["r²SCAN+SOC single point with band energies, 3 runs (10 atoms, 96 k-points): from 17 s (bands at 58 k-points) to 30 s (bands at 125 k-points) on 16 vCPUs (AMD EPYC), summing to 75 s.", "BoltzTraP2, band interpolation and Boltzmann transport (10 atoms, 6 bands, 276 irreducible k-points): 5 s on 4 vCPUs (AMD EPYC).", "BoltzTraP2, band interpolation and search for valleys (10 atoms, 6 bands, 276 irreducible k-points): 4 s on 4 vCPUs (AMD EPYC).", "Together these used 21 vCPU-minutes."]}}